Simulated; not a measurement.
{"formula": "RbAg3S2", "space_group": "C2/m", "property": "point defect", "of": {"defect": "Dy on Ag's site", "site": ["Ag", "4i", 0.4025, 0, 0.3493]}, "method": {"name": "r²SCAN supercell at one k-point, searched from several starting structures in PBEsol, corrected for its size, and set against HSE06's band edges, with the 4f electrons of Dy held in the core, as many as Dy³⁺ has", "program": "VASP 6.6.1, with our DFT code for the band edges and the permittivity, and pydefect 0.10.1 for the correction", "known_error": "This sort of defect wasn't checked systematically, but donors' levels deeper than 0.1 eV were 0.4 eV from measured ones on average, and anion vacancies' 0.6 eV; any level at which the 4f shell of Dy gains or loses an electron is missing, and so is any charge that needs one; formation energies were 0.5 eV off for Schottky and Frenkel pairs, nearly all in halides, and a like calculation of neutral oxygen vacancies was 0.8 eV off."}, "notes": ["Charges from +2 to 0 were calculated, in a supercell of 48 atoms whose images lie 9.8 Å apart. There, at one mean-value k-point, away from Γ, VASP relaxed twelve defect structures with PBEsol, and then, with r²SCAN, the best at each charge that the defect held. A relaxation stops, often at its first step in the second functional, once it is predicted to gain under 4 meV more in the first or 8 meV in the second, and that gain is counted. One that runs out of steps may have up to 50 meV left. The size correction (after Kumagai and Oba) uses a static permittivity of 10.2 to 16.2 by axis. Of three sites it is on the one that is lowest at a charge of +2, by 0.23 and 0.30 eV in PBEsol. Its other charges were started only there, and on another site its levels may differ.", "Only the nearest neighbours are listed, so longer bonds may be left out.", "The remaining notes are on the crystal's structure and ground state.", "r²SCAN puts Cu's and Ag's filled d levels too high, so such a compound's gap is typically 0.6 to 1.1 eV too narrow, and can close."], "caution": "Some of these results are doubtful; see the notes after them.", "values": {"host_band_gap_eV": 1.15, "stable_charges": [2, 1, 0], "further_charges_may_be_stable": true, "transition_levels": [{"charges": "+2/+1", "above_valence_band_eV": 1.06, "below_conduction_band_eV": 0.08, "kind": "shallow donor"}, {"charges": "+1/0", "above_valence_band_eV": 1.12, "below_conduction_band_eV": 0.02, "kind": "shallow donor"}], "formation_energy_with_fermi_level_at_valence_band_top_eV": {"+2": 0.45, "+1": 1.51, "0": 2.63}, "formation_energy_with_fermi_level_in_mid_gap_eV": 1.59, "growth_for_these_energies": {"favours_the_defect": "most", "chemical_potentials_from_elements_at_0_K_eV": {"Dy": -5.62, "Ag": 0.0}, "in_equilibrium_with": ["the phases into which the crystal would decompose, in its place", "elemental Ag", "solid RbAgS from Alexandria", "solid RbAg₅S₃ from the Materials Project", "solid RbDyS₂ from the Materials Project"]}}, "structure": {"cell": {"a": 16.073, "b": 4.298, "c": 8.858, "beta": 114.34}, "sites": [["Rb", "4i", 0.1329, 0, 0.0414], ["Ag", "4i", 0.0604, 0, 0.4054], ["Ag", "4i", 0.3111, 0, 0.5865], ["Ag", "4i", 0.4025, 0, 0.3493], ["S", "4i", 0.1967, 0, 0.704], ["S", "4i", 0.4805, 0, 0.773]], "relaxed_in": "r²SCAN", "starting_structure": "a calculated one from the Materials Project"}, "ground_state": {"method": "r²SCAN", "program": "our DFT code", "energy_above_hull_meV_per_atom": 9, "magnetic_order": "none"}, "notes_on_the_results": {"notes": ["Aligned by the mean electrostatic potential, HSE06's valence-band top lies 0.45 eV below r²SCAN's, and its conduction-band bottom 0.13 eV above r²SCAN's, whose gap is 0.57 eV with the supercell's settings. Unless it is said below, a deep level stays put while those edges move, so its depth changes by that edge's shift.", "The level (+2/+1) is shallow: no deeper state of its electron was found by a search that began in PBEsol, and a hydrogen-like model with a calculated band mass of 0.26 free-electron masses binds it by roughly 0.084 eV. The level (+1/0) is shallow: no deeper state of its electron was found by a search that began in PBEsol, and a hydrogen-like model with a calculated band mass of 0.26 free-electron masses binds it by roughly 0.021 eV.", "At a charge of +2, it has 4 S at 2.60 to 2.65 Å and 2 Ag at 3.07 Å, where Ag had 3 S at 2.53 to 2.60 Å and 3 Ag at 2.94 to 3.02 Å (of which 1 Ag is now 3.23 Å away), and one Ag atom has moved 0.7 Å away from the defect's site.", "These energies put the crystal 9 meV per atom above its competing phases of other formulas, which is within the functional's error, so it is taken as level with them, which narrows the chemical potentials' range or fixes them.", "The 4f electrons of Dy are held in the core, so any band edge, level or trapping that they would bring is left out. No run was made at a negative charge, since the search stops where PBEsol shows no level of the defect's own for more electrons, so such a state isn't ruled out.", "The remaining notes are on the crystal's structure and ground state.", "Another structure of this formula, one from OQMD in space group P-3m1, lies 6 meV per atom below the crystal."]}, "run_times": {"this_property": ["Our DFT code, r²SCAN single point (12 atoms, 36 k-points): 8 s on 4 vCPUs (AMD EPYC).", "Our DFT code, HSE06 single point with band energies (12 atoms, 60 k-points, bands at 3 k-points): 2.3 min on 16 vCPUs (AMD EPYC).", "Our DFT code, r²SCAN single point with band energies (12 atoms, 80 k-points, bands at 4 k-points): 14 s on 4 vCPUs (AMD EPYC).", "Our DFT code, r²SCAN DFPT Γ-point phonons, permittivity and Born charges with their ground state (12 atoms, 144 k-points, 576-point k-mesh for the density and further k-points of its own for the field's response): 3.9 min on 16 vCPUs (AMD EPYC).", "pydefect, finite-size charge corrections, 8 runs: 2 to 3 s each on 4 vCPUs (AMD EPYC), summing to 19 s.", "Its runs, timed or not, include those on the perfect crystal, and any on an element, but not those behind its hull of competing phases."]}}